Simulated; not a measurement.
{"formula": "Cu3POSe3", "space_group": "Cm", "property": "point defect", "of": {"defect": "Se vacancy", "site": ["Se", "2a", 0.9981, 0, 0.364]}, "method": {"name": "DD-RSH-CAM supercell at one k-point, with the atoms held where r²SCAN left them after a search in PBEsol, and corrected for its size", "program": "VASP 6.6.1, with our DFT code for the band gap and the permittivities, and pydefect 0.10.1 for the correction", "known_error": "Seven anion vacancies' levels were 0.2 eV from measured ones on average."}, "notes": ["Only the nearest neighbours are listed, so longer bonds may be left out.", "The remaining notes are on the crystal's structure and ground state.", "r²SCAN binds monovalent Cu in oxides too weakly against divalent Cu and the metal, by about 0.1 eV for each Cu atom in our test against measurement. So it makes Cu₂O unstable against CuO and Cu, though the real one is stable.", "r²SCAN puts Cu's and Ag's filled d levels too high, so such a compound's gap is typically 0.6 to 1.1 eV too narrow, and can close."], "caution": "Some of these results are doubtful; see the notes after them.", "values": {"host_band_gap_eV": 1.72, "stable_charges": [0], "further_charges_may_be_stable": true, "transition_levels": []}, "structure": {"cell": {"a": 8.215, "b": 7.454, "c": 6.353, "beta": 129.07}, "sites": [["Cu", "2a", 0, 0, 0], ["Cu", "4b", 0.1694, 0.282, 0.5932], ["P", "2a", 0.6441, 0, 0.1264], ["O", "2a", 0.5835, 0, 0.31], ["Se", "2a", 0.9981, 0, 0.364], ["Se", "4b", 0.0346, 0.264, 0.8372]], "relaxed_in": "r²SCAN", "starting_structure": "a calculated one from the Open Quantum Materials Database"}, "ground_state": {"method": "r²SCAN", "program": "our DFT code", "energy_above_hull_meV_per_atom": 122, "magnetic_order": "none"}, "notes_on_the_results": {"notes": ["Charges from +2 to 0 were calculated, in a supercell of 48 atoms whose images lie 9.9 Å apart. There, at one mean-value k-point, away from Γ, VASP relaxed seven defect structures with PBEsol, and then, with r²SCAN, the best at each charge that the defect held. A relaxation stops, often at its first step in the second functional, once it is predicted to gain under 4 meV more in the first or 8 meV in the second, and that gain is counted. One that runs out of steps may have up to 50 meV left. The size correction (after Kumagai and Oba) uses a static permittivity of 9.6 to 15.2 by axis. Of two sites it is on the one that is lowest at a charge of +2, by 0.00 eV in PBEsol. Its other charges were started only there, and on another site its levels may differ.", "VASP then ran DD-RSH-CAM on one of the defect's structures and on the perfect cell, with the atoms held. Those are the states that were stable in r²SCAN or might become so, and the hybrid hasn't tested any other charge. The valence-band top is the perfect cell's highest level, moved by r²SCAN's step from its k-point to the true top, and the gap of 1.7 eV is DD-RSH-CAM's by our DFT code. DD-RSH-CAM's share of exact exchange falls from 100% at short range to 11% at long range, which is the inverse of the crystal's electronic permittivity, and is half way between at 0.4 Å. In our tests DD-RSH-CAM gives Cu₂O its measured gap, but makes those of CuCl, CuBr and CuI 0.5 to 0.8 eV too wide.", "The defect seems to be neutral at every Fermi level, with no level found in the gap. No positive state was found to be stable in the gap. No negative state was found to be stable in the gap.", "Counting from the valence-band top, the study from r²SCAN's energies, in HSE06's gap of 1.3 eV, has no level in the gap.", "At a charge of 0, one Cu atom nearby moves 1.0 Å towards the site, and then has 1 P at 2.21 Å, 2 Se at 2.46 to 2.52 Å and 2 Cu at 2.76 to 2.90 Å, while 4 other Cu atoms move 0.5 to 0.7 Å.", "At a charge of 0, DD-RSH-CAM leaves a force of 1.2 eV/Å, net of any in the perfect cell, on an atom, so that state might gain up to some tenths of an eV by relaxing.", "At a charge of 0 at least one starting structure didn't settle, or rearranged the whole cell, and is left out. No run was made at a negative charge, since the search stops where PBEsol shows no level of the defect's own for more electrons, so such a state isn't ruled out.", "The study in r²SCAN has these doubts, which the hybrid hasn't tested. A separate search, for the crystal's doping limits, found this defect lower, with a formation energy at the valence-band top of 2.86 eV at a charge of −2, though perhaps on another site. So a stable charge or a level may be missing or wrong here."]}, "run_times": {"this_property": ["Our DFT code, r²SCAN DFPT permittivity and Born charges with their ground state (8 atoms, 252 k-points, further k-points of its own for the field's response): 2.2 min on 16 vCPUs (AMD EPYC).", "Our DFT code, RPA@r²SCAN dielectric matrix at one q-point with its ground state (8 atoms, 4 k-points, 630 empty bands, 150 eV screening cutoff): 24 s on 16 vCPUs (AMD EPYC).", "Our DFT code, DD-RSH-CAM single point (8 atoms, 5×5×5 k-mesh): 95 s on 16 vCPUs (AMD EPYC).", "Our DFT code, DD-RSH-CAM's screened stand-in single point with band energies (8 atoms, 5×5×5 k-mesh, bands at 2 k-points): 2.1 min on 16 vCPUs (AMD EPYC).", "Our DFT code, r²SCAN single point (8 atoms, 60 k-points): 7 s on 4 vCPUs (Intel Xeon 6975P-C).", "Our DFT code, HSE06 single point with band energies (8 atoms, 5×5×5 k-mesh, bands at 2 k-points): 2.2 min on 16 vCPUs (AMD EPYC).", "Our DFT code, r²SCAN single point with band energies (8 atoms, 128 k-points, bands at 4 k-points): 18 s on 4 vCPUs (Intel Xeon 6975P-C).", "Our DFT code, r²SCAN DFPT Γ-point phonons, permittivity and Born charges with their ground state (8 atoms, 252 k-points, further k-points of its own for the field's response): 2.5 min on 16 vCPUs (AMD EPYC).", "pydefect, finite-size charge corrections, 4 runs: 2 to 3 s each on 4 vCPUs, summing to 10 s.", "Its runs, timed or not, include those on the perfect crystal, and the semilocal search for the defect's structures."]}}